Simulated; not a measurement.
{"formula": "Na2BaUF8", "space_group": "P1", "property": "effective masses", "method": {"name": "r²SCAN+U without spin–orbit coupling or phonons, as the bare bands' conductivity masses, averaged over each edge's carriers at 300 K", "program": "The DFT code and BoltzTraP2 26.3.1"}, "notes": ["A carrier's mass is the harmonic mean over directions.", "The distance to the next band is the least at one k-point, among the states within 0.1 eV of the edge.", "A density-of-states mass is that of one band with both spins which would hold as many carriers.", "The moments are held in their order, which a real crystal may have lost at 300 K. Another order, even of nearly the same energy, can halve or double a heavy mass.", "Values are capped at 50 mₑ. A heavier mass is only rough, and the interpolation's noise can make it far too light.", "These masses can depend strongly on the U, and with the same U two codes differed by a quarter in one of our tests. Real carriers in such a crystal may hop as small polarons, which are left out.", "In reality an actinide's 5f bands are much changed by spin–orbit coupling and by correlation, which are left out, so the figures for any edge that is made of them are only a rough guide.", "Coordinates of k are in the reciprocal axes of the conventional cell.", "The remaining notes are on the crystal's structure and ground state.", "The ground state's moments on uranium are the spins alone, without the orbital moments that spin–orbit coupling brings. The real moments on uranium, and their order, may be quite different, or they may vanish.", "An order of f orbitals can distort a crystal far more here than it really does.", "In our tests on UO₂, CeO₂ and CeF₃, the gap in r²SCAN+U was about 1 to 3 eV too narrow (against the measured gaps in Chen and Kaltsoyannis, J. Phys. Chem. C 126, 11426, 2022; Lukens et al., Chemical Science, 2023; and Itoh et al., Journal of Luminescence, 2009).", "With spin–orbit coupling a gap in r²SCAN+U is usually too narrow, so it needn't be nearer the real one than the gap without.", "r²SCAN+U can choose the wrong magnetic order, or give one to a crystal that really has none."], "caution": "Some of these results are doubtful; see the notes after them.", "values": {"electron_mass_mₑ": "over 50", "electron_masses_by_direction_mₑ": {"at 4° from [011]": "over 50", "at 12° from [110]": "over 50", "at 22° from [101]": "over 50"}, "electron_density_of_states_mass_mₑ": 25, "effective_density_of_conduction_states_at_300_K_per_cm3": 3.1e+21, "conduction_bottom_at": "zone-boundary point k = (0.5, −0.5, 0)", "distance_to_the_next_conduction_band_of_its_spin_eV": 0.23, "distance_to_the_conduction_bottom_of_the_other_spin_eV": 1.11, "hole_mass_mₑ": "over 50", "hole_masses_by_direction_mₑ": {"at 4° from [101]": "over 50", "at 10° from [110]": "over 50", "at 9° from [1−1−1]": "over 50"}, "hole_density_of_states_mass_mₑ": 25, "effective_density_of_valence_states_at_300_K_per_cm3": 3.2e+21, "valence_top_at": "zone-boundary point k = (0, 0.5, 0)", "distance_to_the_next_valence_band_of_its_spin_eV": 0.07, "distance_to_the_valence_top_of_the_other_spin_eV": "over 3"}, "structure": {"cell": {"a": 5.619, "b": 5.837, "c": 6.994, "alpha": 111.88, "beta": 110.1, "gamma": 97.14}, "sites": [["Na", "1a", 0, 0, 0], ["Na", "1a", 0.3185, 0.8194, 0.6431], ["Ba", "1a", 0.5354, 0.5371, 0.0808], ["U", "1a", 0.7787, 0.2776, 0.5594], ["F", "1a", 0.1202, 0.1357, 0.7405], ["F", "1a", 0.1283, 0.6437, 0.851], ["F", "1a", 0.4138, 0.2509, 0.2611], ["F", "1a", 0.4805, 0.8939, 0.4169], ["F", "1a", 0.6106, 0.5906, 0.7342], ["F", "1a", 0.7203, 0.2029, 0.854], ["F", "1a", 0.8535, 0.0087, 0.2706], ["F", "1a", 0.9237, 0.5268, 0.418]], "relaxed_in": "r²SCAN+U (U = 1 eV on uranium)", "starting_structure": "a calculated one from the Alexandria database"}, "ground_state": {"method": "r²SCAN+U", "program": "dft", "energy_above_hull_meV_per_atom": 21, "magnetic_order": "ferromagnetic", "kind_of_order_is_decided_in_this_method": false}, "notes_on_the_results": {"notes": ["The conduction band comes within 0.02 eV of its bottom at the zone-boundary point k = (0, 0.5, 0) too.", "Electrons, whose edge lies at the zone-boundary point k = (0.5, −0.5, 0): 190 mₑ at 4° from [011], 960 at 12° from [110] and 2900 at 22° from [101], with a harmonic mean of 450. Their band comes within 0.02 eV of that edge at the zone-boundary point k = (0, 0.5, 0), where the gap counts as direct. Their density-of-states mass, that of one band with both spins which would hold as many carriers as all their valleys do, is 25.0 mₑ. At the edge's own wavevector, the next band of its spin lies 0.27 eV higher. Among the states within 0.1 eV of the edge, that vertical distance falls to about 0.23 eV. The other spin's edge lies about 1.11 eV higher.", "Holes, whose edge lies at the zone-boundary point k = (0, 0.5, 0): 130 mₑ at 4° from [101], 480 at 10° from [110] and 880 at 9° from [1−1−1], with a harmonic mean of 280. Their density-of-states mass, that of one band with both spins which would hold as many carriers as all their valleys do, is 25.2 mₑ. At the edge's own wavevector, the next band of its spin lies 0.10 eV lower. Among the states within 0.1 eV of the edge, that vertical distance falls to about 0.07 eV. The other spin's edge lies about 3.32 eV lower.", "The gap of these bands, 1.88 eV, is well under HSE06's, 3.50, so their edges may be other states than the real ones, or have other shapes.", "The remaining notes are on the crystal's structure and ground state.", "The crystal's relaxation moved far from the starting structure.", "The crystal's structure is within 0.1 Å of space group C2.", "The crystal's relaxation began in space group I-4 with 12 atoms in the primitive cell, and didn't keep that symmetry.", "The magnetic order is undecided, since the lowest states are too close to rank with confidence."], "on_the_method": {"known_error": "We have no test on magnets or on bands as narrow as its electrons' and holes', whose masses depend strongly on the functional and the U, and whose real carriers often hop as small polarons."}}, "run_times": {"this_property": ["r²SCAN+U single point with band energies, 4 runs (12 atoms, 240 k-points, spin-polarised): from 54 s to 2.6 min (both of those: bands at 320 k-points) on 16 vCPUs, summing to 7.0 min.", "BoltzTraP2, band interpolation and Boltzmann transport (12 atoms, 4 bands, 164 irreducible k-points): 4 s on 4 vCPUs (Intel Xeon).", "Together these used 1.9 vCPU-hours."]}}